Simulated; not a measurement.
{"formula": "Na5AgAs2", "space_group": "P6_3/mmc", "property": "Bader charges", "method": {"name": "r²SCAN+rVV10, with Bader's analysis of the density", "program": "our DFT code", "known_error": "In our tests on over 100 crystals, our DFT code's and VASP's mean charges of an element differed by 0.01 e in the median, and by about 0.3 e at most, in perchlorates, where our DFT code's match a calculation with all the electrons."}, "notes": ["A Bader charge is not an oxidation state: in a salt it's usually smaller, and in an alloy it also counts how the atoms share the space.", "Our own script averages the atoms' charges, and gives any maximum of the density on a bond between two like atoms of a non-metal or metalloid to those atoms."], "caution": "The crystal's structure or ground state is in some doubt; see the notes after the results.", "values": {"mean_charges_e": {"Na": 0.79, "Ag": -0.57, "As": -1.7}, "mean_basin_volumes_Å3": {"Na": 11.2, "Ag": 36.4, "As": 52.6}}, "structure": {"cell": {"a": 5.061, "c": 17.833}, "sites": [["Na", "2c", "1/3", "2/3", 0.25], ["Na", "4e", 0, 0, 0.1353], ["Na", "4f", "1/3", "2/3", 0.0521], ["Ag", "2d", "1/3", "2/3", 0.75], ["As", "4f", "1/3", "2/3", 0.6121]], "relaxed_in": "r²SCAN+rVV10", "starting_structure": "a calculated one from the Alexandria database"}, "ground_state": {"method": "r²SCAN+rVV10", "program": "our DFT code", "energy_above_hull_meV_per_atom": 34, "magnetic_order": "none"}, "notes_on_the_results": {"notes": ["The remaining notes are on the crystal's structure and ground state.", "At its size, the gap in r²SCAN+rVV10 is typically 20 to 40% too narrow, by our tests, and can be under half the real one."]}, "run_times": {"this_property": ["Our DFT code, r²SCAN+rVV10 single point with Bader charges (16 atoms, 192 k-points): 50 s on 4 vCPUs (Intel Xeon)."]}}